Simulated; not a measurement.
{"formula": "Cs2CaCe2Se6", "space_group": "C2/m", "property": "refractive index and optical absorption", "method": {"name": "r²SCAN+rVV10 by independent particles, moved to HSE06's gap, without excitons, local fields, phonons or spin–orbit coupling", "program": "dft", "known_error": "In our tests on 54 crystals with direct gaps over 1.2 eV, it missed the refractive index measured below the gap by 3% on average, while Abbe numbers were about a quarter too high, and absorption near the edge was often only half the measured."}, "notes": ["r²SCAN+rVV10 misplaces the f levels of Ce, so the transitions from or to them are unreliable.", "The onsets share the error of HSE06's gap. In our three tests on gaps that end in an empty f level, HSE06 without spin–orbit coupling lay 0 to 1.1 eV above the measured optical gap.", "Coordinates of k are in the reciprocal axes of the conventional cell.", "The remaining notes are on the crystal's structure and ground state.", "r²SCAN leaves the 4f electron of trivalent Ce at the Fermi level, which can make an insulator a metal. A partly filled 4f shell has several states in r²SCAN, and a calculation can end in one that is up to 0.1 eV per atom above the lowest.", "The gap in r²SCAN+rVV10 is typically 20 to 30% too narrow, by our tests."], "caution": "Some of these results are doubtful; see the notes after them.", "structure": {"cell": {"a": 7.333, "b": 12.734, "c": 8.735, "beta": 105.53}, "sites": [["Cs", "4g", 0, 0.1621, 0], ["Ca", "2c", 0, 0, 0.5], ["Ce", "4h", 0, 0.3339, 0.5], ["Se", "4i", 0.2872, 0, 0.3157], ["Se", "8j", 0.2311, 0.1733, 0.6835]], "relaxed_in": "r²SCAN+rVV10", "starting_structure": "a calculated one from the Alexandria database"}, "values": {"refractive_index_at_long_wavelengths": 2.33, "electronic_permittivity": 5.43, "refractive_index_at_589_nm": 2.82, "refractive_index_at_589_nm_by_polarisation": {"perpendicular to the ab plane": 2.41, "along b": 2.99, "along a": 3.01}, "birefringence_at_long_wavelengths": 0.226, "birefringence_at_589_nm": 0.599, "abbe_number": null, "onset_of_direct_absorption_at_1_per_μm_eV": 2.18, "onset_above_band_gap_eV": 0.12, "onset_of_direct_absorption_at_10_per_μm_eV": 2.28, "direct_absorption_at_589_nm_per_μm": 0.12, "efficiency_of_an_ideal_solar_cell_0.5_μm_thick_by_direct_absorption_percent": 18.3}, "ground_state": {"method": "r²SCAN+rVV10", "program": "dft", "energy_above_hull_meV_per_atom": 46, "magnetic_order": "none"}, "notes_on_the_results": {"notes": ["Every transition is moved up by 0.81 eV, which makes the least direct gap 2.08 eV, as in HSE06. That is also its band gap, to within 0.02 eV.", "The transition across r²SCAN+rVV10's least direct gap, at the zone-boundary point k = (0.5, 0.5, 0), is forbidden or nearly so: its Kane energy 2|p|²/m is under 0.01 eV. The first transition at that point whose mean Kane energy is 1 eV or more lies 2.54 eV higher.", "The polarisations' onsets lie close together: their spread, from where one reaches 1 per μm to where all do, is 0.08 eV.", "Up to 9 eV, the mean ε₂, smoothed by 0.1 eV, has peaks of 4.7 at 2.8 eV, 4.1 at 4.9 eV and 6.8 at 7.6 eV.", "Light of 589 nm lies above the direct gap, so the index there is the real part of a complex one, which we haven't tested and which can change fast with the wavelength. The mean index rises by 0.2096 from 656 to 486 nm, for an Abbe number of 8.7, which doesn't count, since the crystal absorbs at or near those wavelengths.", "Sunlight (AM1.5G) offers 13.3 mA/cm² above the band gap of 2.06 eV, of which a film 500 nm thick on a mirror, with no reflection at its front, absorbs 11.3. With only the radiative loss of a perfect absorber with that gap, a film's efficiency would be 18.3%.", "Spin–orbit coupling, which is left out, narrows the band gap by 0.09 eV, and may move the onsets by as much.", "The remaining notes are on the crystal's structure and ground state.", "Its Ce comes out tetravalent, with no moment, which is doubtful in a compound without N, O, F or Cl: in our tests Ce was trivalent in all 30 such compounds that had a gap and a measured structure, though most of their formulas ask for that. So the real crystal, if it exists, may have moments on Ce, and then a narrower gap or none, whatever the method's usual error."]}, "run_times": {"this_property": ["HSE06 single point with band energies (11 atoms, 45 k-points, bands at 7 k-points): 11 min on 16 vCPUs (Intel Xeon).", "r²SCAN+rVV10 single point with independent-particle optics (11 atoms, 48 k-points, 170 bands, k·p interpolation between the k-points): 1.7 min on 4 vCPUs (Intel Xeon).", "r²SCAN+rVV10 single point with independent-particle optics (11 atoms, 48 k-points, 1 k-point for the optics, 48 empty bands): 2.4 min on 4 vCPUs (Intel Xeon).", "Together these used 3.2 vCPU-hours."]}}